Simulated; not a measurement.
{"formula": "YSc2In", "space_group": "Immm", "property": "optical response and colour of a metal", "method": {"name": "r²SCAN", "program": "dft", "known_error": "In our tests on 21 metals, its reflectance near 633 nm missed the measured one by 4 percentage points in the median, but by 19 to 28 in copper, TiN and AuAl₂, and in an earlier test by 38 in VN."}, "notes": ["The spectrum is that of independent particles, without local fields or spin–orbit coupling. The free electrons' damping isn't calculated, but taken as 0.1 eV. The transitions between bands are smeared by 0.1 eV, and their lifetimes, which would smooth peaks and dips, are left out.", "A reflectance is a flat surface's at normal incidence, and the colour is that of its mirror reflection in daylight. They and ε are means over polarisations. The film is free-standing and has that mean ε, and the sunlight is AM1.5G. The sphere is far smaller than the wavelength, and a value for a range is a mean over photon energy.", "The lowest plasmon is taken as the first energy at which ε₁ rises through zero with an ε₂ under 2, or under 5 if that zero is sharp. The strongest peak of energy loss can lie far higher. Over 8 eV ε₁ often grazes zero, so the plasmon can be many eV wide, and another zero could have counted. Its energy hasn't been tested against measurement."], "structure": {"cell": {"a": 3.665, "b": 5.185, "c": 10.908}, "sites": [["Y", "2a", 0, 0, 0], ["Sc", "4j", 0.5, 0, 0.2754], ["In", "2c", 0.5, 0.5, 0]], "relaxed_in": "r²SCAN", "starting_structure": "a calculated one from the Alexandria database"}, "values": {"unscreened_plasma_energy_of_free_electrons_eV": 2.95, "least_unscreened_plasma_energy_over_polarisations_eV": 2.35, "polarisation_of_plasmon_and_onset": "along a", "lowest_plasmon_eV": 12.6, "interband_onset_eV": null, "reflectance_percent": {"450 nm": 48, "550 nm": 52, "633 nm": 51, "650 nm": 52}, "permittivity_at_633_nm": {"ε1": 0.35, "ε2": 18}, "interband_ε2": {"0.5 eV": 50, "0.75 eV": 41, "1 eV": 29, "1.25 eV": 20, "1.5 eV": 18, "2 eV": 18, "3 eV": 11, "5 eV": 5.6}, "colour_CIELAB": {"L*": 77, "a*": 0, "b*": 4, "C*": 4}, "sunlight_absorbed_by_an_opaque_piece_percent": 46, "daylight_through_a_10_nm_film_percent": 29, "width_of_hyperbolic_range_eV": 0.0, "absorption_of_a_small_sphere_in_water_um2_per_um3": {"400 to 700 nm": 19, "700 to 1350 nm": 6.7}, "mean_interband_ε2_from_800_to_2500_nm": 31}, "ground_state": {"method": "r²SCAN", "program": "dft", "energy_above_hull_meV_per_atom": 81, "magnetic_order": "none"}, "notes_on_the_results": {"notes": ["The free electrons' plasma energy is 2.95 eV (3.2 along a, 3.2 along b and 2.4 along c). The plasmon is given for light polarised along a, where the crystal conducts best. That polarisation's ε₁ first rises through zero at 0.63 eV, but with an ε₂ of 31 that is too damped to count as a plasmon. The lowest zero that is sharp, or has little loss, is the plasmon at 12.60 eV.", "For light polarised along a, the ε₂ of the transitions between bands is already over 1 at 0.3 eV, the lowest energy that is looked at, so no onset is given. A clear window, in which it stays under 1 just above the plasmon, is looked for only where the plasmon lies under 5 eV.", "At 633 nm, by axis, ε is 0.37 + 17i along a, −0.37 + 19i along b and 1.0 + 18i along c. Depending on the polarisation, it reflects 50% along a, 53% along b and 51% along c, a contrast of 3 points.", "The absorption of a small sphere of it in water has no strong, clear peak between 0.5 and 5 eV, but rises to 87 μm² per μm³ by 5 eV. The sphere's plasmon needs ε₁ near −3.5 and a small ε₂.", "From 5.63 eV to 6.47 eV, ε₁ is negative for one polarisation and positive for another, and that is the widest of several such stretches. But to count as hyperbolic it has to be larger in size than ε₂ in both, and no such range is 0.05 eV wide. Within that stretch it comes nearest at 6.24 eV, where ε is −3.0 + 5.1i along a, −2.8 + 5.4i along b and 0.82 + 5.0i along c."]}, "run_times": {"this_property": ["r²SCAN single point with independent-particle optics (4 atoms, 560 k-points, 140-point k-mesh for the optics, 69 bands, k·p interpolation between the k-points): 43 s on 4 vCPUs (Intel Xeon)."]}}